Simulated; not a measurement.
{"fragment": "CCCC", "formula": "C4", "face": "CoSi(100)", "about": "Part of a survey of atoms and small clusters of C, B, Si and P, some with N or O, which a precursor or co-reactant might leave in the thermal atomic layer deposition of CoSi on itself. The slab was cut from the crystal at rev-vdW-DF2's lattice (a = 4.419 Å), and is 7.5 Å thick, with its lowest 50% of atoms held and Co and Si outermost. In rev-vdW-DF2 it had the lowest surface energy, by only 1 to 3%, of 29 endings of 6 low-index faces that aren't polar, each in its smallest cell, at chemical potentials midway between those of the film's equilibria with its two neighbouring solids. In rev-vdW-DF2's tests of this slab with Cl, CO and an adatom, a finer k-mesh than the energies' moved an energy of adsorption by up to 0.008 eV (0.5%), a wider cell (where the site was the same) by 0.005 eV (0.3%), and more held layers by 0.01 eV (0.7%), where the percentages are of those energies' mean size. The clean slab has no moment in rev-vdW-DF2, but r²SCAN+rVV10 has a magnetic state that is 20 meV an atom lower, which isn't used.", "method": "Plane-wave PAW DFT. rev-vdW-DF2 made the structures and vibrations, from starts that learned potentials proposed, and r²SCAN+rVV10, optB88-vdW and RPBE are single points on those structures. optB88-vdW is close kin to rev-vdW-DF2, so their agreement shows little, and RPBE has no dispersion, so it binds large fragments too weakly. A star marks what is adsorbed. Each fragment is alone in its cell on a clean face, where a film that grows is crowded and rough. Energies are electronic, with no zero-point energy unless they say so. The slab is Co48Si48, with its lowest 48 atoms held, in a cell of 1.17 nm² by 22.5 Å, with a dipole correction. Its k-mesh is 2×2 shifted for structures and 3×3 for energies, which are extrapolated from a Gaussian smearing of 0.2 eV. Each energy had a search for lower electronic states. rev-vdW-DF2's also tested for a magnet, and the other methods have spin only where it found one. Free molecules and solids were relaxed in rev-vdW-DF2 too, in cells and meshes of their own, and each method has one cutoff for them and the slab. Atoms count as bonded within 1.22 times the sum of their covalent radii plus 0.1 Å, and hollows of different stacking aren't told apart. Wavenumbers are with the slab held still, so by the reduced mass the stretch of a bond to one of its atoms is too low, by up to about half where that atom is much the lighter.", "search": "The learned potential PET-MAD relaxed 112 starts, which were made by docking it at random sites. It then tried 64 changes to the lowest. Another learned potential relaxed 144 more starts. DFT relaxed 5 of the proposed structures.", "known_errors": ["Against 9 binding energies of H, O and small molecules on Ru, Rh and Ir, derived from measurements, the mean absolute error was 0.33 eV (29% of the mean size) in rev-vdW-DF2, 0.49 (43%) in r²SCAN+rVV10, 0.33 (29%) in optB88-vdW and 0.29 (25%) in RPBE. In rev-vdW-DF2, all of them were too strong. RPBE's error is mostly that of NH₃ and two alkanes, which it binds too weakly or not at all. In rev-vdW-DF2, 7 differences between them of over 0.2 eV (0.61 on average) were 25% off, and 100% had the right sign. So rev-vdW-DF2 missed our pass mark (0.2 eV and 25%, with differences under 50% off and 85% right in sign). Trends between faces are barely tested. No measured case had a halogen, a precursor or a large ligand, or was on Mo or a compound.", "No measured case had B, Si, P, a bare cluster or a C–C scission, and the error in an energy of formation grows with each atom.", "A random 75 early fragments were searched again, about three times as hard and from another seed. In rev-vdW-DF2 that found a state over 0.1 eV lower (3% of a mean formation energy) in 6 of them, by at most 0.8 eV. The larger ones among them had had about 50 to 65 starts on PET-MAD, where later ones have 112."], "formation_energy_eV": {"reaction": "4 CH4(g) → CCCC* + 8 H2(g)", "rev-vdW-DF2": 8.05, "r²SCAN+rVV10": 8.8, "optB88-vdW": 7.99, "RPBE": 9.1, "range": "1.11 eV, 13% of their mean size (0.81 eV without RPBE)", "signs": "agree"}, "formation_energy_per_atom_eV": {"rev-vdW-DF2": 2.01, "r²SCAN+rVV10": 2.2, "optB88-vdW": 2.0, "RPBE": 2.28}, "in_rev-vdW-DF2": {"bonded": "C to 1 Co and 1 Si (×2); C to 1 Co", "bonds_to_the_slab_Å": {"C1–Co(s)": [1.89], "C1–Si(s)": [2.04], "C3–Co(s)": [2.15], "C4–Si(s)": [1.84], "C4–Co(s)": [1.98]}, "own_bonds_Å": {"C1–C2": 1.29, "C2–C3": 1.33, "C3–C4": 1.3}, "bader_charge_e": -1.74, "bader_charges_e": {"C1": -0.62, "C2": -0.14, "C3": -0.2, "C4": -0.77}, "work_function_eV": {"clean": 4.79, "with_it": 5.1}, "d_band_centre_of_the_bonded_atoms_when_clean_eV": -1.05, "largest_move_of_a_slab_atom_Å": 0.15, "wavenumbers_cm-1": "141 188 220 291 350 387 396 442 486 1051 1647 1741", "poses_and_their_eV_above_it_on_the_structures_mesh": [["C to 1 Co and 1 Si (×2); C to 1 Co", 0.0], ["C to 2 Co and 1 Si; C to 1 Si; C to 1 Co and 1 Si", 0.08], ["C to 1 Co and 2 Si; C to 1 Co and 1 Si; C to 2 Co and 1 Si (×2)", 0.25]], "structure_Å": "C1 0.00 0.00 1.45; C2 -0.80 -0.83 2.03; C3 -1.71 -1.79 1.86; C4 -2.15 -2.95 1.46; Si(s) 1.24 -0.88 0.09; Co(s) 0.19 1.25 0.05; Co(s) -2.87 -1.77 0.05; Si(s) -1.87 -4.10 0.06"}, "run_times": ["a search for a fragment's poses with the learned potential PET-MAD (100 atoms): 419 s on 16 vCPUs (AMD EPYC).", "relaxations with a learned potential, and not DFT (100 atoms): 21 s on one shared H100.", "rev-vdW-DF2 relaxation of a slab, 6 runs (96 to 100 atoms): 26 to 142 s each on 16 vCPUs (AMD EPYC, Intel Xeon).", "rev-vdW-DF2 single point on a slab, with a search for lower electronic states, 4 runs (96 to 100 atoms): 20 to 1,768 s each on 16 vCPUs (AMD EPYC, Intel Xeon).", "r²SCAN+rVV10 single point on a slab, with a search for lower electronic states, 2 runs (96 to 100 atoms): 140 to 206 s each on 16 vCPUs (AMD EPYC).", "optB88-vdW single point on a slab, with a search for lower electronic states, 2 runs (96 to 100 atoms): 38 to 124 s each on 16 vCPUs (AMD EPYC, Intel Xeon).", "RPBE single point on a slab, with a search for lower electronic states, 2 runs (96 to 100 atoms): 33 to 54 s each on 16 vCPUs (AMD EPYC).", "rev-vdW-DF2 force constants of an adsorbate by finite differences in the DFT code (100 atoms): 571 s on 16 vCPUs (AMD EPYC)."]}